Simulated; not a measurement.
{"formula": "BaAg2Se2", "space_group": "I4_1/amd", "property": "Bader charges", "method": {"name": "r²SCAN+rVV10, with Bader's analysis of the density", "program": "our DFT code", "known_error": "In our tests on over 100 crystals, our DFT code's and VASP's mean charges of an element differed by 0.01 e in the median, and by about 0.3 e at most, in perchlorates, where our DFT code's match a calculation with all the electrons."}, "notes": ["A Bader charge is not an oxidation state: in a salt it's usually smaller, and in an alloy it also counts how the atoms share the space.", "Our own script averages the atoms' charges, and gives any maximum of the density on a bond between two like atoms of a non-metal or metalloid to those atoms.", "The remaining notes are on the crystal's structure and ground state.", "r²SCAN+rVV10 puts Cu's and Ag's filled d levels too high, so such a compound's gap is typically 0.6 to 1.1 eV too narrow, and can close."], "caution": "The crystal's structure or ground state is in some doubt; see the notes after the results.", "structure": {"origin_choice": 2, "cell": {"a": 6.506, "c": 13.618}, "sites": [["Ag", "8c", 0, 0, 0], ["Ba", "4b", 0, 0.25, 0.375], ["Se", "8e", 0, 0.25, 0.1384]], "relaxed_in": "r²SCAN+rVV10", "starting_structure": "a calculated one, made by putting other elements into a structure from the Materials Project or the Crystallography Open Database and relaxing it with the learned potential PET-OMat"}, "values": {"mean_charges_e": {"Ag": 0.21, "Ba": 1.46, "Se": -0.94}, "mean_basin_volumes_Å3": {"Ag": 26.2, "Ba": 26.8, "Se": 32.4}}, "ground_state": {"method": "r²SCAN+rVV10", "program": "our DFT code", "energy_above_hull_meV_per_atom": 60, "magnetic_order": "none"}, "notes_on_the_results": {"notes": ["The remaining notes are on the crystal's structure and ground state.", "The crystal lies 60 meV per atom above another structure of this formula, one built by analogy with a form of BaAg₂Te₂, in space group Pnma."]}, "run_times": {"this_property": ["Our DFT code, r²SCAN+rVV10 single point with Bader charges (10 atoms, 147 k-points): 47 s on 4 vCPUs (Intel Xeon)."]}}